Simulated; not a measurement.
{"series": "Capture at the levels of Al_Si–Si_N in β-Si₃N₄", "what_changes": "the charge", "about": "These values are gathered from the members' own records, and the series may have further members that aren't given here. A pair of members is compared in the methods that have both. The methods disagree on it if two put it in opposite orders, each by more than any stated margin, and it's otherwise too close to tell if one is within that margin. Signs are counted likewise. A percentage is null where the mean size is within the margin. Agreement between methods doesn't show that they're right.", "quantities": [{"quantity": "the level above the valence band, in eV", "methods_and_checks": ["DFT, in supercells of 120 to 224 sites, with the screened hybrid HSE06, r²SCAN with 1/ε∞ of exact exchange (DD-r²SCAN), the middle-range hybrid HISS and plain r²SCAN. Each has its own band edges and its own curves, along the line between the two charges' minima. A small v is a vacancy. HSE06's levels passed their lab check, missing 55 measured ones, mostly in Si, Ge and GaN, by 0.13 eV on average (10% of the gap), while HISS's and r²SCAN's failed it. HSE06's differences within a host missed by 0.14 eV, nearly their own mean size, its only three in oxides were about 0.4 eV too shallow, and no gate oxide or silicon nitride was checked."], "members": [{"member": "(+2/+1)", "note": "It lies on site 1 of N's 2 kinds (3 Si at a mean 1.73 Å in the crystal). +1 is never the stable charge. Its own record has further notes. In Al_Si–Si_N(+2), Al has left its site.", "HSE06": 1.86, "DD-r²SCAN": 2.23, "HISS": 2.2, "r²SCAN": 1.19}, {"member": "(+1/0)", "note": "It lies on site 1 of N's 2 kinds (3 Si at a mean 1.73 Å in the crystal). +1 is never the stable charge. Its own record has further notes.", "HSE06": 1.74, "DD-r²SCAN": 2.32, "HISS": 2.19, "r²SCAN": 1.22}, {"member": "(-1/-2)", "note": "It lies on site 2 of N's 2 kinds (3 Si at a mean 1.74 Å in the crystal). -1 is never the stable charge. Its own record has further notes.", "HSE06": 3.45, "DD-r²SCAN": 4.09, "r²SCAN": 2.87}], "agreement": {"margin": 0.03, "all methods": {"on_each_member's_sign": {"agree": 3, "disagree": 0}}, "DD-r²SCAN against HSE06": {"on_each_member's_sign": {"agree": 3, "disagree": 0}, "mean_difference": 0.53, "mean_absolute_difference_as_percent_of_the_mean_size": 22.6, "mean_absolute_difference_in_changes_between_members_as_percent_of_their_mean_size": 15.8}, "r²SCAN against HSE06": {"on_each_member's_sign": {"agree": 3, "disagree": 0}, "on_each_pair's_order": {"disagree": 0}, "mean_difference": -0.59, "mean_absolute_difference_as_percent_of_the_mean_size": 25.1, "mean_absolute_difference_in_changes_between_members_as_percent_of_their_mean_size": 8.8}, "HISS against HSE06": {"on_each_member's_sign": {"disagree": 0}, "on_each_pair's_order": {"agree": 0, "disagree": 0}, "mean_difference": 0.395, "mean_absolute_difference_as_percent_of_the_mean_size": 21.9, "mean_absolute_difference_in_changes_between_members_as_percent_of_their_mean_size": 91.7}}}, {"quantity": "the mean of the two charges' relaxation energies, in eV", "methods_and_checks": ["DFT, in supercells of 120 to 224 sites, with the screened hybrid HSE06, r²SCAN with 1/ε∞ of exact exchange (DD-r²SCAN), the middle-range hybrid HISS and plain r²SCAN. Each has its own band edges and its own curves, along the line between the two charges' minima. A small v is a vacancy. These missed their lab check: 20 in HSE06, mostly in GaN, were too large by 0.17 eV on average (53% of their mean), as an offset and not a factor, though changes within a host were good to 28%."], "members": [{"member": "(+2/+1)", "note": "It lies on site 1 of N's 2 kinds (3 Si at a mean 1.73 Å in the crystal). +1 is never the stable charge. Its own record has further notes. In Al_Si–Si_N(+2), Al has left its site.", "HSE06": 1.63, "DD-r²SCAN": 1.72, "HISS": 1.83, "r²SCAN": 1.52}, {"member": "(+1/0)", "note": "It lies on site 1 of N's 2 kinds (3 Si at a mean 1.73 Å in the crystal). +1 is never the stable charge. Its own record has further notes.", "HSE06": 0.99, "DD-r²SCAN": 1.03, "HISS": 1.05, "r²SCAN": 0.94}, {"member": "(-1/-2)", "note": "It lies on site 2 of N's 2 kinds (3 Si at a mean 1.74 Å in the crystal). -1 is never the stable charge. Its own record has further notes.", "DD-r²SCAN": 1.03, "r²SCAN": 0.99}]}, {"quantity": "the classical barrier to capturing an electron, in eV, where the level is in the gap and the curves give one under 2.5", "methods_and_checks": ["DFT, in supercells of 120 to 224 sites, with the screened hybrid HSE06, r²SCAN with 1/ε∞ of exact exchange (DD-r²SCAN), the middle-range hybrid HISS and plain r²SCAN. Each has its own band edges and its own curves, along the line between the two charges' minima. A small v is a vacancy. These missed their lab check: half of 16 in HSE06 were 0.12 to 2.3 eV where the measured activation energy is under 0.09, so a high one doesn't show that the real capture is slow."], "members": [{"member": "(+2/+1)", "note": "It lies on site 1 of N's 2 kinds (3 Si at a mean 1.73 Å in the crystal). +1 is never the stable charge. Its own record has further notes. In Al_Si–Si_N(+2), Al has left its site. HSE06's is not found, as too few points count. r²SCAN's rests on an extended curve."}, {"member": "(+1/0)", "note": "It lies on site 1 of N's 2 kinds (3 Si at a mean 1.73 Å in the crystal). +1 is never the stable charge. Its own record has further notes. HSE06's and r²SCAN's rest on an extended curve."}, {"member": "(-1/-2)", "note": "It lies on site 2 of N's 2 kinds (3 Si at a mean 1.74 Å in the crystal). -1 is never the stable charge. Its own record has further notes."}]}, {"quantity": "the classical barrier to capturing a hole, in eV, where the level is in the gap and the curves give one under 2.5", "methods_and_checks": ["DFT, in supercells of 120 to 224 sites, with the screened hybrid HSE06, r²SCAN with 1/ε∞ of exact exchange (DD-r²SCAN), the middle-range hybrid HISS and plain r²SCAN. Each has its own band edges and its own curves, along the line between the two charges' minima. A small v is a vacancy. These missed their lab check: half of 16 in HSE06 were 0.12 to 2.3 eV where the measured activation energy is under 0.09, so a high one doesn't show that the real capture is slow."], "members": [{"member": "(+2/+1)", "note": "It lies on site 1 of N's 2 kinds (3 Si at a mean 1.73 Å in the crystal). +1 is never the stable charge. Its own record has further notes. In Al_Si–Si_N(+2), Al has left its site.", "HSE06": 0.01, "DD-r²SCAN": 0.08, "HISS": 0.04, "r²SCAN": 0.04}, {"member": "(+1/0)", "note": "It lies on site 1 of N's 2 kinds (3 Si at a mean 1.73 Å in the crystal). +1 is never the stable charge. Its own record has further notes.", "r²SCAN": 0.07}, {"member": "(-1/-2)", "note": "It lies on site 2 of N's 2 kinds (3 Si at a mean 1.74 Å in the crystal). -1 is never the stable charge. Its own record has further notes. r²SCAN's rests on an extended curve."}]}]}